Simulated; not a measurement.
{"formula": "Ba2NpSe2S2", "space_group": "I4/mmm", "property": "magnetic ground state among collinear orders", "method": {"name": "r²SCAN+rVV10", "program": "dft", "known_error": "On compounds of Ce, Yb and the actinides in our tests, it told rightly whether a magnet has a net moment or is an antiferromagnet in 29 of 41, and gave moments to 30 of 43 that have no magnetic order."}, "notes": ["The moments are spins alone, and a site's is that within a sphere whose radius is about 0.4 of its atom's shortest bond.", "The values with spin–orbit coupling rest on a further run, with no atom moved and the spins started along c. All the others leave it out. A small change in an actinide's spin doesn't show that the coupling matters little.", "A partly filled 5f shell has several states in r²SCAN, and a calculation can end in one that is up to 0.1 eV per atom above the lowest, with another gap and another ranking of the magnetic orders.", "The moments on neptunium are the spins alone, without the orbital moment, which opposes the spin and is usually as large or larger. The real moments on neptunium, and their order, may be quite different, or they may vanish.", "r²SCAN puts the filled 5f levels of neptunium too high and the empty ones too low, so the real gap may be much wider than r²SCAN's.", "With spin–orbit coupling a gap in r²SCAN+rVV10 is usually too narrow, so it needn't be nearer the real one than the gap without."], "caution": "Some of these results are doubtful; see the notes after them.", "values": {"magnetic_order": "antiferromagnetic", "kind_of_order_is_decided_in_this_method": false, "net_moment_μB_per_formula_unit": 0.0, "site_moments_μB": {"Np": [2.84, -2.84], "Se": [0.04, -0.04], "S": [0.04, -0.04, 0.0]}, "with_spin_orbit": {"sizes_of_spin_moments_μB": {"Np": 2.69}}, "without_it_on_the_same_k_points": {"sizes_of_spin_moments_μB": {"Np": 2.84}}, "list_of_orders": [{"order": "the ground state's order (spins opposed in half of the Np–Np pairs at 5.13 Å and half at 9.08 Å)", "energy_meV_per_magnetic_atom": -530}, {"order": "spins opposed in all of the Np–Np pairs at 5.13 Å and half at 9.08 Å", "energy_meV_per_magnetic_atom": -284}, {"order": "parallel spins", "energy_meV_per_magnetic_atom": 0}, {"order": "spins opposed in none of the Np–Np pairs at 5.13 Å and all at 9.08 Å", "energy_meV_per_magnetic_atom": 5.4}]}, "structure": {"cell": {"a": 5.179, "c": 16.5}, "sites": [["Ba", "4e", 0, 0, 0.3617], ["Np", "2a", 0, 0, 0], ["Se", "4e", 0, 0, 0.1692], ["S", "4c", 0, 0.5, 0]], "relaxed_in": "r²SCAN+rVV10", "starting_structure": "a calculated one from the Alexandria database"}, "ground_state": {"method": "r²SCAN+rVV10", "program": "dft", "energy_above_hull_meV_per_atom": 22}, "notes_on_the_results": {"notes": ["By their coarse meshes of k-points, the list's energies can be several meV off.", "The magnetic order is undecided, since the states that were compared may fill their orbitals differently. The values are for the one that ends lowest. Spins are opposed in half of the Np–Np pairs at 5.18 Å and in all at 7.32 Å. The spins form alternating (101) layers, 4.9 Å apart. The pairs that S bridges at over 140° are Np–S–Np at 5.18 Å (180°), half opposed.", "This is the lowest state found from seven collinear starts. The list's distances and energies, per Np, are from rougher runs with fewer k-points, on the structure to which parallel spins first relaxed. With the two compared states relaxed and with the full k-points, this state lies 431 meV per Np below parallel spins. The list leaves out the state without moments, which lies at +1436. In the list, the states at 0 and +5.4 are metals.", "The starting structure's symmetry leaves electrons in a partly filled degenerate level, which this order's lower symmetry splits. Parallel spins weren't found with it split alike, so the difference between the two isn't a coupling of spins alone.", "Spin–orbit coupling, which the search of orders leaves out, splits an f shell's levels by itself, so the real crystal may gain nothing by distorting."]}}